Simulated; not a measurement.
{"formula": "YBr3", "space_group": "R-3", "property": "large polarons", "method": {"name": "r²SCAN+rVV10, by Fröhlich's model and Feynman's solution of it, from the band masses, the Born charges and the vibrations at Γ, with the response to a field in r²SCAN", "program": "dft", "known_error": "In our tests on six simple semiconductors and halides, the electrons' coupling lay within 20% of the value that follows from measurements in five (listed by Devreese, arXiv:cond-mat/0004497) and was half of it in CuCl (whose measured phonon we took from memory), and holes, edges of d or f bands and compounds of Pb, Bi or Po weren't tested."}, "notes": ["Spin–orbit coupling is left out. Where an edge is made of the levels of Br, other than s levels, it can change that carrier's mass severalfold, and the other values change with the mass.", "Masses are in electron masses, at the polar phonons' energy from each band edge, and α is the Fröhlich coupling. The model leaves out short-range forces, which can trap a carrier whatever its α.", "Here k is in the reciprocal vectors of the cell that is given.", "The remaining notes are on the crystal's structure and ground state.", "The gap of a halide in r²SCAN+rVV10 is typically 25 to 35% too narrow, by our tests."], "values": {"electron_frohlich_coupling": 4.65, "electron_polaron_binding_meV": 124, "electron_polaron_mass_m_e": null, "hole_frohlich_coupling": 4.16, "hole_polaron_binding_meV": 112, "hole_polaron_mass_m_e": null, "mean_longitudinal_polar_phonon_meV": 25}, "structure": {"cell": {"a": 7.064, "c": 18.998}, "sites": [["Y", "6c", 0, 0, 0.1663], ["Br", "18f", 0.0009, 0.3501, 0.4163]], "relaxed_in": "r²SCAN+rVV10", "starting_structure": "a calculated one from the Materials Cloud three-dimensional crystals database, as copied in the data set Massive Atomic Diversity"}, "ground_state": {"method": "r²SCAN+rVV10", "program": "dft", "energy_above_hull_meV_per_atom": 0, "magnetic_order": "none"}, "notes_on_the_results": {"notes": ["ε∞ is 3.31 and ε₀ is 5.91, and 1/ε∞ − 1/ε₀, as a mean over directions, is 0.128. The longitudinal polar modes that screen most lie between 17 and 30 meV.", "Electrons, at the zone-boundary point k = (0, 0.5, 1): the conductivity mass is 1.7, and α uses ⟨√m⟩² = 2.6. Summed over the polar modes, α is 4.65, and with a mean phonon of 25 meV the length √(ħ/2mω) is 7.7 Å. The polaron is bound by 124 meV, and its mass is 12. With the band's anisotropy, the coupling adds to the polaron's mass, to first order, as α = 7.23 would in a round band. By direction and band, the masses run from about 0.65 to 20 or more, so one mass stands for them only roughly. The polaron's mass counts as no value, since at so strong a coupling it rises steeply with any error in α, and the carrier may trap itself.", "Holes, at Γ: the conductivity mass is 1.2, and α uses ⟨√m⟩² = 1.7. Summed over the polar modes, α is 4.16, and with a mean phonon of 25 meV the length √(ħ/2mω) is 9.4 Å. The polaron is bound by 112 meV, and its mass is 4.9. With the band's anisotropy, the coupling adds to the polaron's mass, to first order, as α = 5.91 would in a round band. By direction and band, the masses run from about 0.41 to 4.4 or more, so one mass stands for them only roughly. The polaron's mass counts as no value, since at so strong a coupling it rises steeply with any error in α, and the carrier may trap itself.", "Each band within 0.12 eV of an edge is calculated out to 0.4 Å⁻¹ from it, and interpolated smoothly between the calculated directions. The conductivity mass is from the carriers' mean squared speed in those bands, by Boltzmann's weights. Their kT is set to two fifths of the phonons' energy, so that a parabolic band's current would be carried at that energy.", "For the coupling and the range of masses, a band is taken as a parabola in each direction, which understates α and the polaron's mass where it flattens further out. Where it doesn't reach the phonons' energy, the parabola is fitted where it comes nearest to that, and is rough. In the coupling, a split-off band counts by its Boltzmann factor at 300 K, or is left out if it's over 0.04 eV away and flat in some direction. A polaron's mass is the conductivity mass times the factor that Feynman's whole solution gives for the ellipsoid that best fits its band."]}, "run_times": {"this_property": ["r²SCAN+rVV10 finite-difference Γ-point phonons with their ground state (8 atoms, 50 k-points): 19 s on 16 vCPUs (AMD EPYC).", "r²SCAN DFPT permittivity and Born charges with their ground state (8 atoms, 50 k-points, further k-points of its own for the field's response): 9 s on 16 vCPUs (AMD EPYC).", "r²SCAN+rVV10 single point with band energies, 2 runs (8 atoms, 50 k-points): 5 s (bands at 189 k-points) and 7 s (bands at 77 k-points) on 16 vCPUs (AMD EPYC).", "Together these used 11 vCPU-minutes."]}}